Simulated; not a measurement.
{"formula": "K3Ga3As4", "space_group": "Pnna", "property": "relaxed structure and formation energy", "method": {"name": "r²SCAN+rVV10", "program": "dft"}, "notes": ["A learned potential took the relaxation's first steps, and DFT finished it. No distortion of lower symmetry was looked for, except any that an order of spins or orbitals brings, so the crystal may be unstable against one.", "The hull is built from a list of measured and predicted phases of these elements, in the same method. Most of those were relaxed by a learned potential and then loosely by DFT, which in a few left the potential's cell as it was.", "A label such as K1 counts that element's sites, in the structure's order.", "The formation energy is relative to bcc K, α-Ga and grey As.", "Our list of phases has no other structure of this formula, so none was compared.", "The gap in r²SCAN+rVV10 is typically 20 to 30% too narrow, by our tests."], "values": {"formation_energy_eV_per_atom": -0.593, "energy_above_hull_meV_per_atom": 0, "cohesive_energy_eV_per_atom": 3.0, "band_gap_eV": 1.49, "gap_is_direct": true, "least_direct_gap_eV": 1.49, "density_g_per_cm3": 3.99, "volume_Å3_per_atom": 26.09, "magnetic_order": "none", "dimensions_of_bonding": 3, "is_polar": false, "nearest_neighbours_Å": {"Ga–As": 2.45, "K–Ga": 3.18, "K–As": 3.26}, "neighbours": {"K1": "6 As (2 at 3.26, 2 at 3.43 and 2 at 3.47 Å), 4 K (2 at 3.71 and 2 at 4.06 Å) and 4 Ga (2 at 3.93 and 2 at 3.96 Å)", "K2": "3 Ga (1 at 3.18, 1 at 3.61 and 1 at 3.88 Å), 6 As at 3.27 to 3.58 Å and 5 K at 3.71 to 4.18 Å [1 more Ga at 4.07 Å]", "Ga1": "4 As (2 at 2.51 and 2 at 2.52 Å), 2 Ga at 3.11 Å and 2 K at 3.18 Å", "Ga2": "4 As at 2.45 to 2.57 Å, 2 Ga at 3.11 and 3.12 Å and 1 K at 3.61 Å [GaAs₄, with angles of 90 to 126°]", "As1": "3 Ga (1 at 2.52, 1 at 2.53 and 1 at 2.57 Å) and 5 K at 3.33 to 3.58 Å", "As2": "3 Ga (1 at 2.45, 1 at 2.47 and 1 at 2.51 Å) and 4 K at 3.26 to 3.47 Å"}, "lowest_mixture_of_other_formulas": [{"formula": "K2Ga2As3", "space_group": "P2_1/c", "share_of_atoms": 0.754, "formation_energy_eV_per_atom": -0.594, "structure_is_from": "the Materials Project"}, {"formula": "K3Ga2As3", "space_group": "Cmce", "share_of_atoms": 0.205, "formation_energy_eV_per_atom": -0.608, "structure_is_by_analogy": true}, {"formula": "K3Ga13", "space_group": "Cmcm", "share_of_atoms": 0.041, "formation_energy_eV_per_atom": -0.21, "structure_is_from": "the Materials Project"}], "energy_above_that_mixture_meV_per_atom": -12}, "measured": ["Measured at an unlisted temperature: a = 6.597 Å, b = 14.792 Å and c = 10.589 Å (Birdwhistell et al., Inorganic Chemistry 29, 3892, 1990; COD 4344253). The relaxed volume is 1.0% larger. In the measured cell, the relaxed fractional coordinates put every atom within 0.04 Å of its measured place.", "Measured: volume 25.83 Å³/atom (diffraction)."], "structure": {"cell": {"a": 6.614, "b": 14.84, "c": 10.632}, "sites": [["K", "4c", 0.25, 0, 0.079], ["K", "8e", 0.0636, 0.0936, 0.62], ["Ga", "4d", 0.3113, 0.25, 0.25], ["Ga", "8e", 0.0952, 0.7165, 0.611], ["As", "8e", 0.0439, 0.136, 0.3065], ["As", "8e", 0.0439, 0.1756, 0.905]], "relaxed_in": "r²SCAN+rVV10", "before_relaxation": {"source": "a measured one from the Crystallography Open Database", "space_group": "Pnna", "cell": {"a": 6.597, "b": 14.792, "c": 10.589}, "sites": [["K", "4c", 0.25, 0, 0.0781], ["K", "8e", 0.0593, 0.0923, 0.6202], ["Ga", "4d", 0.3083, 0.25, 0.25], ["Ga", "8e", 0.0975, 0.7166, 0.6111], ["As", "8e", 0.0411, 0.1365, 0.3068], ["As", "8e", 0.0407, 0.1758, 0.9047]]}}, "notes_on_the_results": {"notes": ["Through its 4 As, each Ga shares edges with 2 Ga, and corners with 4 Ga (Ga–As–Ga 104 to 116°). That count leaves out K.", "The relaxed crystal is itself among the listed phases, one from the Materials Project, and the Materials Project or the COD lists a sample in its space group.", "No moments survive from a start with parallel spins.", "The band gap is direct, at Γ."], "on_the_method": {"known_error": "On compounds with a large volume per atom in our tests, it missed measured formation enthalpies by 0.06 eV per atom and volumes by 1.7% on average. Its competing phases and elements may have used any of our builds. Put on one zero, their energies agreed within 0.13 meV per atom in nine of ten, but about one magnetic run in fifty ended in another state."}}, "run_times": {"relaxation_and_ground_state": ["The learned potential PET-MAD, first guess at the structure, which DFT may not use (40 atoms): 18 s on 4 vCPUs (Intel Xeon).", "r²SCAN+rVV10 single point, 2 runs (40 atoms): 16 s (12 k-points, spin-polarised) and 49 s (40 k-points) on 16 vCPUs.", "r²SCAN+rVV10 relaxation (40 atoms, 12 k-points, 5 steps): 17 s on 16 vCPUs (AMD EPYC).", "r²SCAN+rVV10 single point with band energies, 2 runs (40 atoms, 12 k-points): 7 s (bands at 4 k-points) and 35 s (bands at 39 k-points) on 16 vCPUs.", "Together these used 34 vCPU-minutes."]}}